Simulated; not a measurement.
{"formula": "MgMn5S8", "space_group": "I-4m2", "property": "plasma frequency and Fermi velocity", "method": {"name": "r²SCAN", "program": "The DFT code and BoltzTraP2 26.3.1", "known_error": "In our tests on 28 metals, its plasma frequencies missed the measured ones by 13% in the median and were mostly too high, most of all in the magnets Fe and FeSn, at 1.7 and 2.6 times the measured."}, "notes": ["BoltzTraP2 interpolated the bands from 343 irreducible k-points. The sums over the Fermi surface are at 300 K, without spin–orbit coupling, averaged over magnetic domains. The plasma frequency is Drude's, unscreened. All electrons are taken to have one mean free path λ, which isn't calculated. Correlations that make electrons heavier are left out.", "These are the figures of the magnetic order that is given, and can change much with that order.", "The remaining notes are on the crystal's structure and ground state.", "Without a U, r²SCAN can turn an insulating sulfide or selenide with moments into a metal, as r²SCAN did GaV₄S₈ in our tests, though most such metals had no gap in HSE06 either.", "r²SCAN can give a metal moments that are too large, or that the real one lacks, and can choose the wrong order.", "r²SCAN's large moments on Mn made several metals' volumes over 5% too large in our tests."], "caution": "The crystal's structure or ground state is in some doubt; see the notes after the results.", "values": {"plasma_frequency_eV": 1.59, "rms_fermi_velocity_1e5_m_per_s": 2.43, "resistivity_times_mean_free_path_1e-16_ohm_m2": 51.2, "lowest_plasma_frequency_eV": 1.46, "highest_plasma_frequency_eV": 1.65, "resistivity_times_mean_free_path_along_best_axis_1e-16_ohm_m2": 47.5, "resistivity_times_mean_free_path_along_worst_axis_1e-16_ohm_m2": 60.6, "spin_polarisation_of_current_percent": 9}, "structure": {"cell": {"a": 7.434, "c": 9.643}, "sites": [["Mg", "2a", 0, 0, 0], ["Mn", "2c", 0, 0.5, 0.25], ["Mn", "8i", 0.2504, 0, 0.3751], ["S", "8i", 0.2273, 0, 0.6197], ["S", "8i", 0.2763, 0, 0.1323]], "relaxed_in": "r²SCAN", "starting_structure": "a calculated one from the Alexandria database"}, "ground_state": {"method": "r²SCAN", "program": "dft", "energy_above_hull_meV_per_atom": 48, "magnetic_order": "ferrimagnetic", "kind_of_order_is_decided_in_this_method": false}, "notes_on_the_results": {"notes": ["The plasma frequency is 1.65 eV in the ab plane and 1.46 along c, with a root mean square of 1.59.", "The resistivity times λ is 47.5 × 10⁻¹⁶ Ω m² in the ab plane and 60.6 along c, with a harmonic mean of 51.2.", "The mean plasma frequency is 1.17 eV for the majority spin and 1.07 eV for the minority spin, which add in squares. In these sums the two spins have 0.17 and 0.14 states per eV and atom, with root-mean-square velocities of 2.45 and 2.41 × 10⁵ m/s. With one relaxation time, the current's spin polarisation is 9%, in favour of the majority spin.", "The remaining notes are on the crystal's structure and ground state.", "The crystal's relaxation began in space group F-43m with 14 atoms in the primitive cell, and didn't keep that symmetry.", "The magnetic order is undecided, since the lowest states are too close to rank with confidence.", "Against the structure on which the magnetic orders were first compared, the lowest one's relaxation strains the crystal by up to 6.3% and shifts atoms by up to 0.06 Å."]}, "run_times": {"this_property": ["r²SCAN single point with band energies, 5 runs (14 atoms, 7×7×7 k-mesh, spin-polarised): from 24 s (bands at 58 k-points) to 77 s (bands at 320 k-points) on 16 vCPUs (AMD EPYC), summing to 4.0 min.", "BoltzTraP2, band interpolation and Boltzmann transport, 3 runs (14 atoms, 8 bands): from 3 s (343 irreducible k-points) to 4 s (125 irreducible k-points) on 4 vCPUs (AMD EPYC), summing to 11 s.", "Together these used 66 vCPU-minutes."]}}